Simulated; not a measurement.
{"formula": "Mg14CoSn", "space_group": "P-6m2", "property": "orbital make-up of the electronic states", "method": {"name": "r²SCAN, with Löwdin's projections of the states", "program": "our DFT code", "known_error": "In our tests on 61 crystals, our DFT code and VASP agreed within 0.05 eV on a centre and 1 point on a share nine times in ten, but another choice of orbitals often changes a share by 10 to 60% of itself, and typically moves a centre by 0.1 eV, or by 0.3 for an early metal's d and 0.7 for a metal's p."}, "notes": ["Our DFT code projects the states on free atoms' orbitals, made orthogonal by Löwdin's method, and our own script averages over energy, so counts and shares are approximate.", "A shell's centre is the mean energy of the middle 80% of its filled states, over all its element's atoms, and its marks are the means around their 10% and 90% points. Its count includes its share of the bonds, so a formally empty shell has one too.", "Energies are from the Fermi level, and states are counted down to −12 eV, or −17 for Sn 5s and Sn 5p. A shell may have gaps between its marks, so its centre is a mean and needn't be a level. Weight in a distant band can pull a mark far out, and the centre too.", "Densities of states are of both spins, and are converged to about 5%, except beside narrow peaks and in dips. Those at the Fermi level are averaged over about 0.1 eV, so beside a steep edge they take in its tail.", "These states are calculated without spin–orbit coupling, which would split Sn 5p.", "The remaining notes are on the crystal's structure and ground state.", "r²SCAN puts the magnetic metals Cr, Fe and Co too low in energy beside many of their compounds, so one that has been made can seem unstable, most of all where that element is among its competing phases.", "r²SCAN can give a metal moments that are too large, or that the real one lacks, and can choose the wrong order."], "caution": "Some of these results are doubtful; see the notes after them.", "structure": {"cell": {"a": 6.27, "c": 10.082}, "sites": [["Mg", "2g", 0, 0, 0.2512], ["Mg", "3j", 0.8352, 0.1648, 0], ["Mg", "3k", 0.8328, 0.1672, 0.5], ["Mg", "6n", 0.496, 0.504, 0.2382], ["Co", "1c", "1/3", "2/3", 0], ["Sn", "1d", "1/3", "2/3", 0.5]], "relaxed_in": "r²SCAN", "starting_structure": "a calculated one from the Alexandria database"}, "values": {"filled_shells": {"Co 3d": {"electrons_per_atom": 7.9, "centre_eV": -2.07, "lower_mark_eV": -3.3, "upper_mark_eV": -0.7}, "Sn 5s": {"electrons_per_atom": 1.9, "centre_eV": -7.54, "lower_mark_eV": -8.8, "upper_mark_eV": -2.8}, "Sn 5p": {"electrons_per_atom": 4.1, "centre_eV": -2.99, "lower_mark_eV": -5.4, "upper_mark_eV": -0.8}}, "states_at_the_fermi_level_per_eV_per_atom": 0.36, "mean_states_per_eV_per_atom_in_ranges_from_the_fermi_level": {"−1.5 to 0 eV": 0.46, "−0.3 to 0 eV": 0.38, "0 to 0.3 eV": 0.38, "0 to 1.5 eV": 0.44}, "shares_at_the_fermi_level_percent": {"Co 3d": 11, "Sn 5p": 8, "Sn 5s": 1, "the rest": 80}, "states_at_the_fermi_level_per_eV_per_atom_of_its_element": {"Co 3d": 0.65, "Sn 5s": 0.043, "Sn 5p": 0.45}}, "ground_state": {"method": "r²SCAN", "program": "our DFT code", "energy_above_hull_meV_per_atom": 92, "magnetic_order": "antiferromagnetic"}, "notes_on_the_results": {"notes": ["Within 1.5 eV of the Fermi level the density of states, per eV and atom and averaged over about 0.1 eV, is highest (0.54) at −1.30 eV. Within 1.5 eV of the Fermi level it is lowest (0.36) at +0.10 eV.", "The rest of the states lies in shells that aren't named, such as most elements' outer s, or in no orbital, as between the atoms. At the Fermi level it is so large that the named shells are a poor description. Most metals' empty p shells aren't projected on, so their neighbours' counts and shares take in part of that weight.", "The remaining notes are on the crystal's structure and ground state.", "In its magnetic order, a distortion shifts atoms by up to 0.02 Å, which is averaged out in the structure that is given."]}, "run_times": {"this_property": ["Our DFT code, r²SCAN single point with density of states (32 atoms, 6×6×6 k-mesh, 11×11×11 k-mesh for the density of states, spin-polarised): 15 min on 16 vCPUs (Intel Xeon)."]}}